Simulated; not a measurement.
{"material": "amorphous Sn₀.₈Ta₀.₂O₂.₁ on GaN", "family": "amorphous insulators on GaN and silicon carbide", "design": {"channel": "GaN", "host": "Sn", "guest": "Ta", "share": 0.2, "nitrogen": 0}, "what": "one periodic stack of amorphous Sn₀.₈Ta₀.₂O₂.₁ and GaN(0001), with two interfaces", "formula": "Ga120Sn32Ta8H18N120O93", "method": "Quenched from the melt with the learned potential PET-MAD, and partly relaxed in r²SCAN with the channel's inner planes held. The barriers use this stack's line-up, HSE06 edges for the channel, and dielectric-dependent PBE0 edges for the vibrating glass. The channel is two mirrored halves, whose backs are capped with hydrogen and face each other across a gap.", "check_against_measurements": {"summary": "Barriers for holes were compared with 18 photoemission values from three groups, mostly of simple oxides on GaN. A change of insulator within one group's values was 0.63 eV off, against 1.03 eV for predicting no change, but among the metal oxides alone it was hardly better than predicting no change. Barriers for electrons failed the same check (1.6 eV off, no better than no change), and oxynitrides, the interface's own dipole and the other properties are unchecked.", "properties": {"barrier for holes": {"bar": "missed, with an error in a change of 0.63 eV, where 0.5 was allowed and predicting no change gives 1.03", "least_change_taken_as_resolved": "0.65 eV"}}, "failed": {"barrier for electrons": "an error in a change of 1.63 eV, against a bar of 0.50 and 1.60 for predicting no change"}}, "known_limit": "Against 12 measured cases on GaN and SiC, ten of this method's conduction edges were within about 0.8 eV, as often high as low. MgO's was about 3 eV too low, and that of an oxide of Al and Ti 1.5 eV too high. So a change in the barrier for electrons between insulators was no better than predicting none.", "caveats": ["By our own rule, a cell is partly crystallised if its cations' strongest Bragg peak is over half a perfect crystal's. Glassy ones have 0.15 to 0.4 of it, and some lie between.", "The hybrid's gaps of these glasses can miss those of real films by about 2 eV either way. Silica's is 9.9 eV against a measured 8.9 (Afanas'ev and Stesmans, 2000), and MgO's barriers on GaN are 2.3 eV for holes and 0.1 for electrons, against a measured 1.2 and 2.8 (Supardan and colleagues, 2019)."], "quench_ps": 13.8, "partly_crystallised": false, "strongest_bragg_peak_of_the_cations": 0.318, "barriers_ev": {"electrons": -0.667, "holes": 1.317}, "r2scan_gap_at_one_k_point_ev": 1.749, "largest_force_left_ev_angstrom": 0.058, "structure_from_learned_potential": {"lattice_angstrom": [[9.567, 5.524, 0.0], [-9.567, 5.524, 0.0], [0.0, 0.0, 48.561]], "sites_fractional": [["Ga", 0.0011, 0.5049, 0.5787], ["Ga", 0.1642, 0.8384, 0.579], ["Ga", 0.9985, 0.0047, 0.5796], ["Ga", 0.1631, 0.3366, 0.5768], ["Ga", 0.3302, 0.6714, 0.5787], ["Ga", 0.3298, 0.1699, 0.5772], ["Ga", 0.5001, 0.5068, 0.5768], ["Ga", 0.6627, 0.8368, 0.5768], ["Ga", 0.4938, 0.0035, 0.5786], ["Ga", 0.6645, 0.3371, 0.576], ["Ga", 0.8302, 0.669, 0.5791], ["Ga", 0.8316, 0.1702, 0.5771], ["N", 0.1644, 0.6702, 0.565], ["N", 0.3303, 0.005, 0.5641], ["N", 0.1652, 0.1709, 0.5642], ["N", 0.3314, 0.5049, 0.5648], ["N", 0.4945, 0.838, 0.5645], ["N", 0.4986, 0.3383, 0.5641], ["N", 0.6658, 0.671, 0.564], ["N", 0.8307, 0.0027, 0.5647], ["N", 0.6626, 0.1678, 0.5647], ["N", 0.8338, 0.5026, 0.5648], ["N", 0.996, 0.8365, 0.5655], ["N", 0.9986, 0.3379, 0.564], ["Ga", 0.1664, 0.6672, 0.525], ["Ga", 0.3328, 0.0003, 0.5245], ["Ga", 0.1662, 0.1667, 0.5245], ["Ga", 0.333, 0.501, 0.5246], ["Ga", 0.4988, 0.8339, 0.5246], ["Ga", 0.4995, 0.3338, 0.5242], ["Ga", 0.6672, 0.6672, 0.5243], ["Ga", 0.8336, 0.0002, 0.5247], ["Ga", 0.6657, 0.166, 0.5245], ["Ga", 0.8343, 0.5009, 0.5247], ["Ga", 0.9996, 0.8339, 0.5254], ["Ga", 1.0, 0.3344, 0.5243], ["N", 0.0, 0.5, 0.5111], ["N", 0.1667, 0.8333, 0.5111], ["N", 0.0, 0.0, 0.5111], ["N", 0.1667, 0.3333, 0.5111], ["N", 0.3333, 0.6667, 0.5111], ["N", 0.3333, 0.1667, 0.5111], ["N", 0.5, 0.5, 0.5111], ["N", 0.6667, 0.8333, 0.5111], ["N", 0.5, 0.0, 0.5111], ["N", 0.6667, 0.3333, 0.5111], ["N", 0.8333, 0.6667, 0.5111], ["N", 0.8333, 0.1667, 0.5111], ["Ga", 0.0, 0.5, 0.4708], ["Ga", 0.1667, 0.8333, 0.4708], ["Ga", 0.0, 0.0, 0.4708], ["Ga", 0.1667, 0.3333, 0.4708], ["Ga", 0.3333, 0.6667, 0.4708], ["Ga", 0.3333, 0.1667, 0.4708], ["Ga", 0.5, 0.5, 0.4708], ["Ga", 0.6667, 0.8333, 0.4708], ["Ga", 0.5, 0.0, 0.4708], ["Ga", 0.6667, 0.3333, 0.4708], ["Ga", 0.8333, 0.6667, 0.4708], ["Ga", 0.8333, 0.1667, 0.4708], ["N", 0.1667, 0.6667, 0.4576], ["N", 0.3333, 1.0, 0.4576], ["N", 0.1667, 0.1667, 0.4576], ["N", 0.3333, 0.5, 0.4576], ["N", 0.5, 0.8333, 0.4576], ["N", 0.5, 0.3333, 0.4576], ["N", 0.6667, 0.6667, 0.4576], ["N", 0.8333, 1.0, 0.4576], ["N", 0.6667, 0.1667, 0.4576], ["N", 0.8333, 0.5, 0.4576], ["N", 0.0, 0.8333, 0.4576], ["N", 1.0, 0.3333, 0.4576], ["Ga", 0.1667, 0.6667, 0.4173], ["Ga", 0.3333, 1.0, 0.4173], ["Ga", 0.1667, 0.1667, 0.4173], ["Ga", 0.3333, 0.5, 0.4173], ["Ga", 0.5, 0.8333, 0.4173], ["Ga", 0.5, 0.3333, 0.4173], ["Ga", 0.6667, 0.6667, 0.4173], ["Ga", 0.8333, 1.0, 0.4173], ["Ga", 0.6667, 0.1667, 0.4173], ["Ga", 0.8333, 0.5, 0.4173], ["Ga", 0.0, 0.8333, 0.4173], ["Ga", 1.0, 0.3333, 0.4173], ["N", 0.0, 0.5, 0.4041], ["N", 0.1667, 0.8333, 0.4041], ["N", 0.0, 0.0, 0.4041], ["N", 0.1667, 0.3333, 0.4041], ["N", 0.3333, 0.6667, 0.4041], ["N", 0.3333, 0.1667, 0.4041], ["N", 0.5, 0.5, 0.4041], ["N", 0.6667, 0.8333, 0.4041], ["N", 0.5, 0.0, 0.4041], ["N", 0.6667, 0.3333, 0.4041], ["N", 0.8333, 0.6667, 0.4041], ["N", 0.8333, 0.1667, 0.4041], ["Ga", 0.0, 0.5, 0.3638], ["Ga", 0.1667, 0.8333, 0.3638], ["Ga", 0.0, 0.0, 0.3638], ["Ga", 0.1667, 0.3333, 0.3638], ["Ga", 0.3333, 0.6667, 0.3638], ["Ga", 0.3333, 0.1667, 0.3638], ["Ga", 0.5, 0.5, 0.3638], ["Ga", 0.6667, 0.8333, 0.3638], ["Ga", 0.5, 0.0, 0.3638], ["Ga", 0.6667, 0.3333, 0.3638], ["Ga", 0.8333, 0.6667, 0.3638], ["Ga", 0.8333, 0.1667, 0.3638], ["N", 0.1667, 0.6667, 0.3507], ["N", 0.3333, 1.0, 0.3507], ["N", 0.1667, 0.1667, 0.3507], ["N", 0.3333, 0.5, 0.3507], ["N", 0.5, 0.8333, 0.3507], ["N", 0.5, 0.3333, 0.3507], ["N", 0.6667, 0.6667, 0.3507], ["N", 0.8333, 1.0, 0.3507], ["N", 0.6667, 0.1667, 0.3507], ["N", 0.8333, 0.5, 0.3507], ["N", 0.0, 0.8333, 0.3507], ["N", 1.0, 0.3333, 0.3507], ["H", 0.3333, 1.0, 0.3297], ["H", 0.1667, 0.1667, 0.3297], ["H", 0.3333, 0.5, 0.3297], ["H", 0.5, 0.8333, 0.3297], ["H", 0.6667, 0.6667, 0.3297], ["H", 0.6667, 0.1667, 0.3297], ["H", 0.8333, 0.5, 0.3297], ["H", 0.0, 0.8333, 0.3297], ["H", 1.0, 0.3333, 0.3297], ["Ga", 0.0014, 0.4945, 0.0004], ["Ga", 0.1645, 0.8288, 0.0008], ["Ga", 0.9941, 0.9968, 0.9984], ["Ga", 0.1676, 0.3306, 0.9997], ["Ga", 0.3389, 0.6701, 0.9997], ["Ga", 0.33, 0.1575, 0.9996], ["Ga", 0.4976, 0.4939, 0.9983], ["Ga", 0.6669, 0.8349, 0.0001], ["Ga", 0.5005, 0.9999, 0.0025], ["Ga", 0.6667, 0.331, 0.9998], ["Ga", 0.8343, 0.662, 0.9979], ["Ga", 0.8347, 0.1671, 0.0015], ["N", 0.1681, 0.6642, 0.013], ["N", 0.3296, 0.9951, 0.014], ["N", 0.1645, 0.1622, 0.0123], ["N", 0.334, 0.4991, 0.0124], ["N", 0.5025, 0.8338, 0.0148], ["N", 0.4957, 0.3265, 0.0129], ["N", 0.6661, 0.6638, 0.0112], ["N", 0.8323, 0.9988, 0.0141], ["N", 0.6683, 0.1675, 0.0139], ["N", 0.8355, 0.4976, 0.0133], ["N", 0.9971, 0.8312, 0.0124], ["N", 0.0039, 0.3316, 0.0139], ["Ga", 0.1673, 0.6664, 0.0532], ["Ga", 0.3326, 0.9997, 0.0538], ["Ga", 0.1661, 0.1658, 0.0528], ["Ga", 0.3338, 0.5001, 0.0528], ["Ga", 0.5006, 0.8331, 0.054], ["Ga", 0.4993, 0.3323, 0.0529], ["Ga", 0.6667, 0.6662, 0.0523], ["Ga", 0.8333, 0.9996, 0.0536], ["Ga", 0.6673, 0.1674, 0.0537], ["Ga", 0.8337, 0.5, 0.0531], ["Ga", 0.999, 0.8331, 0.0528], ["Ga", 0.001, 0.3335, 0.0537], ["N", 0.0, 0.5, 0.0667], ["N", 0.1667, 0.8333, 0.0667], ["N", 0.0, 0.0, 0.0667], ["N", 0.1667, 0.3333, 0.0667], ["N", 0.3333, 0.6667, 0.0667], ["N", 0.3333, 0.1667, 0.0667], ["N", 0.5, 0.5, 0.0667], ["N", 0.6667, 0.8333, 0.0667], ["N", 0.5, 0.0, 0.0667], ["N", 0.6667, 0.3333, 0.0667], ["N", 0.8333, 0.6667, 0.0667], ["N", 0.8333, 0.1667, 0.0667], ["Ga", 0.0, 0.5, 0.107], ["Ga", 0.1667, 0.8333, 0.107], ["Ga", 0.0, 0.0, 0.107], ["Ga", 0.1667, 0.3333, 0.107], ["Ga", 0.3333, 0.6667, 0.107], ["Ga", 0.3333, 0.1667, 0.107], ["Ga", 0.5, 0.5, 0.107], ["Ga", 0.6667, 0.8333, 0.107], ["Ga", 0.5, 0.0, 0.107], ["Ga", 0.6667, 0.3333, 0.107], ["Ga", 0.8333, 0.6667, 0.107], ["Ga", 0.8333, 0.1667, 0.107], ["N", 0.1667, 0.6667, 0.1201], ["N", 0.3333, 1.0, 0.1201], ["N", 0.1667, 0.1667, 0.1201], ["N", 0.3333, 0.5, 0.1201], ["N", 0.5, 0.8333, 0.1201], ["N", 0.5, 0.3333, 0.1201], ["N", 0.6667, 0.6667, 0.1201], ["N", 0.8333, 1.0, 0.1201], ["N", 0.6667, 0.1667, 0.1201], ["N", 0.8333, 0.5, 0.1201], ["N", 0.0, 0.8333, 0.1201], ["N", 1.0, 0.3333, 0.1201], ["Ga", 0.1667, 0.6667, 0.1604], ["Ga", 0.3333, 1.0, 0.1604], ["Ga", 0.1667, 0.1667, 0.1604], ["Ga", 0.3333, 0.5, 0.1604], ["Ga", 0.5, 0.8333, 0.1604], ["Ga", 0.5, 0.3333, 0.1604], ["Ga", 0.6667, 0.6667, 0.1604], ["Ga", 0.8333, 1.0, 0.1604], ["Ga", 0.6667, 0.1667, 0.1604], ["Ga", 0.8333, 0.5, 0.1604], ["Ga", 0.0, 0.8333, 0.1604], ["Ga", 1.0, 0.3333, 0.1604], ["N", 0.0, 0.5, 0.1736], ["N", 0.1667, 0.8333, 0.1736], ["N", 0.0, 0.0, 0.1736], ["N", 0.1667, 0.3333, 0.1736], ["N", 0.3333, 0.6667, 0.1736], ["N", 0.3333, 0.1667, 0.1736], ["N", 0.5, 0.5, 0.1736], ["N", 0.6667, 0.8333, 0.1736], ["N", 0.5, 0.0, 0.1736], ["N", 0.6667, 0.3333, 0.1736], ["N", 0.8333, 0.6667, 0.1736], ["N", 0.8333, 0.1667, 0.1736], ["Ga", 0.0, 0.5, 0.2139], ["Ga", 0.1667, 0.8333, 0.2139], ["Ga", 0.0, 0.0, 0.2139], ["Ga", 0.1667, 0.3333, 0.2139], ["Ga", 0.3333, 0.6667, 0.2139], ["Ga", 0.3333, 0.1667, 0.2139], ["Ga", 0.5, 0.5, 0.2139], ["Ga", 0.6667, 0.8333, 0.2139], ["Ga", 0.5, 0.0, 0.2139], ["Ga", 0.6667, 0.3333, 0.2139], ["Ga", 0.8333, 0.6667, 0.2139], ["Ga", 0.8333, 0.1667, 0.2139], ["N", 0.1667, 0.6667, 0.2271], ["N", 0.3333, 1.0, 0.2271], ["N", 0.1667, 0.1667, 0.2271], ["N", 0.3333, 0.5, 0.2271], ["N", 0.5, 0.8333, 0.2271], ["N", 0.5, 0.3333, 0.2271], ["N", 0.6667, 0.6667, 0.2271], ["N", 0.8333, 1.0, 0.2271], ["N", 0.6667, 0.1667, 0.2271], ["N", 0.8333, 0.5, 0.2271], ["N", 0.0, 0.8333, 0.2271], ["N", 1.0, 0.3333, 0.2271], ["H", 0.3333, 1.0, 0.2481], ["H", 0.1667, 0.1667, 0.2481], ["H", 0.3333, 0.5, 0.2481], ["H", 0.5, 0.8333, 0.2481], ["H", 0.6667, 0.6667, 0.2481], ["H", 0.6667, 0.1667, 0.2481], ["H", 0.8333, 0.5, 0.2481], ["H", 0.0, 0.8333, 0.2481], ["H", 1.0, 0.3333, 0.2481], ["Sn", 0.8495, 0.0155, 0.7408], ["Sn", 0.845, 0.7635, 0.8913], ["O", 0.6653, 0.1876, 0.6593], ["O", 0.2413, 0.0341, 0.744], ["O", 0.6523, 0.7468, 0.8664], ["O", 0.9343, 0.1841, 0.7155], ["O", 0.2852, 0.8875, 0.8161], ["O", 0.1924, 0.1113, 0.9134], ["O", 0.4695, 0.0135, 0.6165], ["O", 0.9939, 0.2126, 0.9153], ["O", 0.9573, 0.5711, 0.7256], ["O", 0.4891, 0.0028, 0.9653], ["O", 0.8169, 0.5016, 0.9154], ["O", 0.482, 0.4582, 0.8626], ["O", 0.15, 0.2161, 0.8536], ["O", 0.7372, 0.1062, 0.758], ["O", 0.0216, 0.4888, 0.9625], ["O", 0.7434, 0.7728, 0.817], ["Ta", 0.5056, 0.8757, 0.9428], ["Ta", 0.5043, 0.7161, 0.6415], ["Sn", 0.3289, 0.2979, 0.9376], ["O", 0.0015, 0.4983, 0.6174], ["Sn", 0.2675, 0.3817, 0.7029], ["O", 0.9284, 0.9984, 0.7788], ["Sn", 0.1513, 0.52, 0.6503], ["O", 0.4061, 0.4736, 0.7715], ["O", 0.624, 0.8193, 0.6133], ["O", 0.5907, 0.3485, 0.7344], ["O", 0.6715, 0.0096, 0.9225], ["O", 0.348, 0.0357, 0.6648], ["Sn", 0.2033, 0.4094, 0.7813], ["O", 0.1719, 0.2523, 0.665], ["Sn", 0.8292, 0.7709, 0.7815], ["O", 0.9916, 0.2631, 0.7981], ["O", 0.4916, 0.4611, 0.9609], ["Sn", 0.8257, 0.3482, 0.6368], ["Sn", 0.3043, 0.8558, 0.6421], ["O", 0.1989, 0.803, 0.8713], ["O", 0.0257, 0.9219, 0.8683], ["Sn", 0.5328, 0.9592, 0.7408], ["O", 0.9345, 0.9416, 0.7139], ["O", 0.8343, 0.6319, 0.9606], ["O", 0.469, 0.8401, 0.6601], ["Sn", 0.0387, 0.0996, 0.885], ["O", 0.9557, 0.9908, 0.9614], ["O", 0.9692, 0.784, 0.7521], ["O", 0.2249, 0.2798, 0.8063], ["Sn", 0.3668, 0.7929, 0.8757], ["O", 0.7113, 0.8179, 0.7531], ["O", 0.9014, 0.6464, 0.7977], ["Sn", 0.7464, 0.4547, 0.7087], ["O", 0.8737, 0.947, 0.9063], ["O", 0.183, 0.3295, 0.961], ["O", 0.834, 0.037, 0.663], ["O", 0.325, 0.6747, 0.6173], ["Sn", 0.5285, 0.6333, 0.7468], ["O", 0.6694, 0.964, 0.7133], ["Sn", 0.9883, 0.1651, 0.6391], ["O", 0.1601, 0.3624, 0.7412], ["O", 0.6726, 0.5838, 0.7638], ["Sn", 0.3553, 0.7771, 0.7922], ["O", 0.6244, 0.6728, 0.6608], ["Ta", 0.6585, 0.4634, 0.9361], ["Ta", 0.2043, 0.9561, 0.9329], ["Sn", 0.6628, 0.5983, 0.8408], ["O", 0.351, 0.1286, 0.8528], ["O", 0.1624, 0.343, 0.6155], ["O", 0.0255, 0.803, 0.917], ["Sn", 0.4938, 0.1788, 0.6398], ["O", 0.7158, 0.0911, 0.815], ["O", 0.4939, 0.5143, 0.6154], ["Sn", 0.1909, 0.9384, 0.8467], ["O", 0.9718, 0.3328, 0.6592], ["O", 0.1379, 0.8805, 0.6968], ["O", 0.1173, 0.576, 0.9138], ["O", 0.8774, 0.0345, 0.8467], ["Sn", 0.0267, 0.1138, 0.8171], ["O", 0.8577, 0.1822, 0.964], ["Sn", 0.2766, 0.0012, 0.7828], ["O", 0.4559, 0.9848, 0.7753], ["Ta", 0.7982, 0.2262, 0.7893], ["O", 0.4631, 0.0448, 0.7143], ["O", 0.3488, 0.2005, 0.6153], ["O", 0.8134, 0.6437, 0.6158], ["O", 0.8456, 0.1964, 0.6144], ["O", 0.1194, 0.9898, 0.8111], ["O", 0.1455, 0.8185, 0.9625], ["Sn", 0.7642, 0.1268, 0.6872], ["O", 0.4032, 0.2037, 0.7917], ["Sn", 0.671, 0.5413, 0.6428], ["O", 0.315, 0.2289, 0.7045], ["O", 0.2998, 0.4334, 0.9134], ["Sn", 0.3677, 0.2945, 0.8353], ["O", 0.3371, 0.5231, 0.6567], ["O", 0.1686, 0.6924, 0.6636], ["O", 0.2014, 0.787, 0.7673], ["Sn", 0.9996, 0.3923, 0.724], ["O", 0.7819, 0.471, 0.6651], ["O", 0.3834, 0.7099, 0.9634], ["Ta", 0.8405, 0.0437, 0.94], ["O", 0.4985, 0.3558, 0.6571], ["O", 0.4472, 0.7521, 0.91], ["O", 0.5422, 0.946, 0.8616], ["Sn", 0.1165, 0.4158, 0.9314], ["Sn", 0.3279, 0.3492, 0.6369], ["O", 0.0126, 0.0357, 0.616], ["O", 0.1531, 0.4761, 0.6958], ["Sn", 0.5619, 0.3778, 0.7751], ["Sn", 0.4711, 0.5922, 0.8912], ["O", 0.707, 0.3265, 0.7888], ["O", 0.2949, 0.1229, 0.9607], ["O", 0.653, 0.6283, 0.9133], ["O", 0.5549, 0.4377, 0.8153], ["O", 0.6695, 0.8788, 0.9625], ["Ta", 0.3009, 0.0555, 0.7075], ["O", 0.3472, 0.6141, 0.864], ["O", 0.3419, 0.9285, 0.92], ["O", 0.1951, 0.576, 0.7928], ["O", 0.4996, 0.3315, 0.9168], ["O", 0.4353, 0.7537, 0.7519], ["Sn", 0.6642, 0.9076, 0.8378], ["Sn", 0.9919, 0.6222, 0.9372], ["O", 0.1701, 0.8509, 0.6155], ["O", 0.9549, 0.4111, 0.7641], ["O", 0.7873, 0.6497, 0.7016], ["O", 0.6592, 0.3339, 0.6151], ["O", 0.5118, 0.7809, 0.8112], ["O", 0.4555, 0.5399, 0.7114], ["Ta", 0.9615, 0.7929, 0.714], ["Sn", 0.0123, 0.6184, 0.7693], ["O", 0.6647, 0.3446, 0.9628], ["O", 0.8219, 0.6255, 0.8631], ["O", 0.8017, 0.307, 0.7074]]}, "structure_after_r2scan": {"lattice_angstrom": [[9.567, 5.524, 0.0], [-9.567, 5.524, 0.0], [0.0, 0.0, 48.561]], "sites_fractional": [["Ga", 0.0026, 0.5036, 0.578], ["Ga", 0.1671, 0.8369, 0.5792], ["Ga", 0.0008, 0.0032, 0.5791], ["Ga", 0.1657, 0.3363, 0.5767], ["Ga", 0.3321, 0.6679, 0.5784], ["Ga", 0.3325, 0.1687, 0.5769], ["Ga", 0.5021, 0.5053, 0.5768], ["Ga", 0.665, 0.8353, 0.5768], ["Ga", 0.4957, 0.0016, 0.5785], ["Ga", 0.6673, 0.336, 0.5758], ["Ga", 0.8327, 0.6679, 0.5788], ["Ga", 0.8339, 0.1687, 0.5771], ["N", 0.1674, 0.669, 0.565], ["N", 0.3325, 0.0036, 0.5643], ["N", 0.1677, 0.1706, 0.5644], ["N", 0.334, 0.5031, 0.5646], ["N", 0.4962, 0.8359, 0.5649], ["N", 0.5012, 0.3374, 0.5643], ["N", 0.6677, 0.6697, 0.5642], ["N", 0.8326, 0.0014, 0.5648], ["N", 0.6647, 0.1664, 0.5649], ["N", 0.8355, 0.5017, 0.5646], ["N", 0.9992, 0.8353, 0.5657], ["N", 0.0007, 0.3365, 0.564], ["Ga", 0.1669, 0.6672, 0.5248], ["Ga", 0.333, 0.0001, 0.5244], ["Ga", 0.1666, 0.1669, 0.5244], ["Ga", 0.3334, 0.5007, 0.5243], ["Ga", 0.499, 0.8337, 0.5246], ["Ga", 0.4999, 0.3338, 0.5241], ["Ga", 0.6674, 0.6671, 0.5243], ["Ga", 0.8337, 0.0001, 0.5246], ["Ga", 0.666, 0.1658, 0.5244], ["Ga", 0.8344, 0.5009, 0.5244], ["Ga", 0.0001, 0.8337, 0.5252], ["Ga", 0.0002, 0.3341, 0.5241], ["N", 0.0, 0.5, 0.5111], ["N", 0.1667, 0.8333, 0.5111], ["N", 0.0, 0.0, 0.5111], ["N", 0.1667, 0.3333, 0.5111], ["N", 0.3333, 0.6667, 0.5111], ["N", 0.3333, 0.1667, 0.5111], ["N", 0.5, 0.5, 0.5111], ["N", 0.6667, 0.8333, 0.5111], ["N", 0.5, 0.0, 0.5111], ["N", 0.6667, 0.3333, 0.5111], ["N", 0.8333, 0.6667, 0.5111], ["N", 0.8333, 0.1667, 0.5111], ["Ga", 0.0, 0.5, 0.4708], ["Ga", 0.1667, 0.8333, 0.4708], ["Ga", 0.0, 0.0, 0.4708], ["Ga", 0.1667, 0.3333, 0.4708], ["Ga", 0.3333, 0.6667, 0.4708], ["Ga", 0.3333, 0.1667, 0.4708], ["Ga", 0.5, 0.5, 0.4708], ["Ga", 0.6667, 0.8333, 0.4708], ["Ga", 0.5, 0.0, 0.4708], ["Ga", 0.6667, 0.3333, 0.4708], ["Ga", 0.8333, 0.6667, 0.4708], ["Ga", 0.8333, 0.1667, 0.4708], ["N", 0.1667, 0.6667, 0.4576], ["N", 0.3333, 1.0, 0.4576], ["N", 0.1667, 0.1667, 0.4576], ["N", 0.3333, 0.5, 0.4576], ["N", 0.5, 0.8333, 0.4576], ["N", 0.5, 0.3333, 0.4576], ["N", 0.6667, 0.6667, 0.4576], ["N", 0.8333, 1.0, 0.4576], ["N", 0.6667, 0.1667, 0.4576], ["N", 0.8333, 0.5, 0.4576], ["N", 0.0, 0.8333, 0.4576], ["N", 1.0, 0.3333, 0.4576], ["Ga", 0.1667, 0.6667, 0.4173], ["Ga", 0.3333, 1.0, 0.4173], ["Ga", 0.1667, 0.1667, 0.4173], ["Ga", 0.3333, 0.5, 0.4173], ["Ga", 0.5, 0.8333, 0.4173], ["Ga", 0.5, 0.3333, 0.4173], ["Ga", 0.6667, 0.6667, 0.4173], ["Ga", 0.8333, 1.0, 0.4173], ["Ga", 0.6667, 0.1667, 0.4173], ["Ga", 0.8333, 0.5, 0.4173], ["Ga", 0.0, 0.8333, 0.4173], ["Ga", 1.0, 0.3333, 0.4173], ["N", 0.0, 0.5, 0.4041], ["N", 0.1667, 0.8333, 0.4041], ["N", 0.0, 0.0, 0.4041], ["N", 0.1667, 0.3333, 0.4041], ["N", 0.3333, 0.6667, 0.4041], ["N", 0.3333, 0.1667, 0.4041], ["N", 0.5, 0.5, 0.4041], ["N", 0.6667, 0.8333, 0.4041], ["N", 0.5, 0.0, 0.4041], ["N", 0.6667, 0.3333, 0.4041], ["N", 0.8333, 0.6667, 0.4041], ["N", 0.8333, 0.1667, 0.4041], ["Ga", 0.0, 0.5, 0.3638], ["Ga", 0.1667, 0.8333, 0.3638], ["Ga", 0.0, 0.0, 0.3638], ["Ga", 0.1667, 0.3333, 0.3638], ["Ga", 0.3333, 0.6667, 0.3638], ["Ga", 0.3333, 0.1667, 0.3638], ["Ga", 0.5, 0.5, 0.3638], ["Ga", 0.6667, 0.8333, 0.3638], ["Ga", 0.5, 0.0, 0.3638], ["Ga", 0.6667, 0.3333, 0.3638], ["Ga", 0.8333, 0.6667, 0.3638], ["Ga", 0.8333, 0.1667, 0.3638], ["N", 0.1667, 0.6667, 0.3507], ["N", 0.3333, 1.0, 0.3507], ["N", 0.1667, 0.1667, 0.3507], ["N", 0.3333, 0.5, 0.3507], ["N", 0.5, 0.8333, 0.3507], ["N", 0.5, 0.3333, 0.3507], ["N", 0.6667, 0.6667, 0.3507], ["N", 0.8333, 1.0, 0.3507], ["N", 0.6667, 0.1667, 0.3507], ["N", 0.8333, 0.5, 0.3507], ["N", 0.0, 0.8333, 0.3507], ["N", 1.0, 0.3333, 0.3507], ["H", 0.3333, 1.0, 0.3297], ["H", 0.1667, 0.1667, 0.3297], ["H", 0.3333, 0.5, 0.3297], ["H", 0.5, 0.8333, 0.3297], ["H", 0.6667, 0.6667, 0.3297], ["H", 0.6667, 0.1667, 0.3297], ["H", 0.8333, 0.5, 0.3297], ["H", 0.0, 0.8333, 0.3297], ["H", 1.0, 0.3333, 0.3297], ["Ga", 0.0015, 0.4948, 0.0009], ["Ga", 0.1642, 0.8288, 0.0014], ["Ga", 0.9935, 0.9956, 0.9986], ["Ga", 0.1674, 0.3306, 0.9999], ["Ga", 0.3388, 0.6707, 0.9997], ["Ga", 0.3296, 0.1573, 0.9999], ["Ga", 0.4979, 0.4941, 0.9984], ["Ga", 0.6665, 0.835, 1.0], ["Ga", 0.5013, 0.0004, 0.0028], ["Ga", 0.6669, 0.3311, 1.0], ["Ga", 0.8342, 0.6621, 0.9982], ["Ga", 0.8354, 0.1672, 0.0009], ["N", 0.1684, 0.6643, 0.0131], ["N", 0.3301, 0.9952, 0.014], ["N", 0.1642, 0.1619, 0.0122], ["N", 0.3344, 0.4995, 0.0121], ["N", 0.5026, 0.8338, 0.0147], ["N", 0.496, 0.3266, 0.0128], ["N", 0.666, 0.6641, 0.011], ["N", 0.8321, 0.999, 0.0139], ["N", 0.6699, 0.1682, 0.0138], ["N", 0.8354, 0.4976, 0.0133], ["N", 0.9969, 0.8308, 0.0126], ["N", 0.0037, 0.3312, 0.0138], ["Ga", 0.1673, 0.6664, 0.0534], ["Ga", 0.3327, 0.9997, 0.054], ["Ga", 0.1659, 0.1657, 0.0529], ["Ga", 0.3338, 0.5002, 0.0528], ["Ga", 0.5006, 0.8331, 0.054], ["Ga", 0.4994, 0.3324, 0.053], ["Ga", 0.6667, 0.6664, 0.0524], ["Ga", 0.8332, 0.9998, 0.0535], ["Ga", 0.6678, 0.1676, 0.0537], ["Ga", 0.8337, 0.5, 0.0532], ["Ga", 0.9988, 0.833, 0.053], ["Ga", 0.0007, 0.3331, 0.0537], ["N", 0.0, 0.5, 0.0667], ["N", 0.1667, 0.8333, 0.0667], ["N", 0.0, 0.0, 0.0667], ["N", 0.1667, 0.3333, 0.0667], ["N", 0.3333, 0.6667, 0.0667], ["N", 0.3333, 0.1667, 0.0667], ["N", 0.5, 0.5, 0.0667], ["N", 0.6667, 0.8333, 0.0667], ["N", 0.5, 0.0, 0.0667], ["N", 0.6667, 0.3333, 0.0667], ["N", 0.8333, 0.6667, 0.0667], ["N", 0.8333, 0.1667, 0.0667], ["Ga", 0.0, 0.5, 0.107], ["Ga", 0.1667, 0.8333, 0.107], ["Ga", 0.0, 0.0, 0.107], ["Ga", 0.1667, 0.3333, 0.107], ["Ga", 0.3333, 0.6667, 0.107], ["Ga", 0.3333, 0.1667, 0.107], ["Ga", 0.5, 0.5, 0.107], ["Ga", 0.6667, 0.8333, 0.107], ["Ga", 0.5, 0.0, 0.107], ["Ga", 0.6667, 0.3333, 0.107], ["Ga", 0.8333, 0.6667, 0.107], ["Ga", 0.8333, 0.1667, 0.107], ["N", 0.1667, 0.6667, 0.1201], ["N", 0.3333, 1.0, 0.1201], ["N", 0.1667, 0.1667, 0.1201], ["N", 0.3333, 0.5, 0.1201], ["N", 0.5, 0.8333, 0.1201], ["N", 0.5, 0.3333, 0.1201], ["N", 0.6667, 0.6667, 0.1201], ["N", 0.8333, 1.0, 0.1201], ["N", 0.6667, 0.1667, 0.1201], ["N", 0.8333, 0.5, 0.1201], ["N", 0.0, 0.8333, 0.1201], ["N", 1.0, 0.3333, 0.1201], ["Ga", 0.1667, 0.6667, 0.1604], ["Ga", 0.3333, 1.0, 0.1604], ["Ga", 0.1667, 0.1667, 0.1604], ["Ga", 0.3333, 0.5, 0.1604], ["Ga", 0.5, 0.8333, 0.1604], ["Ga", 0.5, 0.3333, 0.1604], ["Ga", 0.6667, 0.6667, 0.1604], ["Ga", 0.8333, 1.0, 0.1604], ["Ga", 0.6667, 0.1667, 0.1604], ["Ga", 0.8333, 0.5, 0.1604], ["Ga", 0.0, 0.8333, 0.1604], ["Ga", 1.0, 0.3333, 0.1604], ["N", 0.0, 0.5, 0.1736], ["N", 0.1667, 0.8333, 0.1736], ["N", 0.0, 0.0, 0.1736], ["N", 0.1667, 0.3333, 0.1736], ["N", 0.3333, 0.6667, 0.1736], ["N", 0.3333, 0.1667, 0.1736], ["N", 0.5, 0.5, 0.1736], ["N", 0.6667, 0.8333, 0.1736], ["N", 0.5, 0.0, 0.1736], ["N", 0.6667, 0.3333, 0.1736], ["N", 0.8333, 0.6667, 0.1736], ["N", 0.8333, 0.1667, 0.1736], ["Ga", 0.0, 0.5, 0.2139], ["Ga", 0.1667, 0.8333, 0.2139], ["Ga", 0.0, 0.0, 0.2139], ["Ga", 0.1667, 0.3333, 0.2139], ["Ga", 0.3333, 0.6667, 0.2139], ["Ga", 0.3333, 0.1667, 0.2139], ["Ga", 0.5, 0.5, 0.2139], ["Ga", 0.6667, 0.8333, 0.2139], ["Ga", 0.5, 0.0, 0.2139], ["Ga", 0.6667, 0.3333, 0.2139], ["Ga", 0.8333, 0.6667, 0.2139], ["Ga", 0.8333, 0.1667, 0.2139], ["N", 0.1667, 0.6667, 0.2271], ["N", 0.3333, 1.0, 0.2271], ["N", 0.1667, 0.1667, 0.2271], ["N", 0.3333, 0.5, 0.2271], ["N", 0.5, 0.8333, 0.2271], ["N", 0.5, 0.3333, 0.2271], ["N", 0.6667, 0.6667, 0.2271], ["N", 0.8333, 1.0, 0.2271], ["N", 0.6667, 0.1667, 0.2271], ["N", 0.8333, 0.5, 0.2271], ["N", 0.0, 0.8333, 0.2271], ["N", 1.0, 0.3333, 0.2271], ["H", 0.3333, 1.0, 0.2481], ["H", 0.1667, 0.1667, 0.2481], ["H", 0.3333, 0.5, 0.2481], ["H", 0.5, 0.8333, 0.2481], ["H", 0.6667, 0.6667, 0.2481], ["H", 0.6667, 0.1667, 0.2481], ["H", 0.8333, 0.5, 0.2481], ["H", 0.0, 0.8333, 0.2481], ["H", 1.0, 0.3333, 0.2481], ["Sn", 0.8565, 0.0152, 0.7414], ["Sn", 0.8491, 0.7587, 0.8921], ["O", 0.6748, 0.1861, 0.6597], ["O", 0.2466, 0.0438, 0.7434], ["O", 0.6543, 0.747, 0.8663], ["O", 0.9469, 0.1838, 0.7167], ["O", 0.2938, 0.8937, 0.8158], ["O", 0.1923, 0.1089, 0.9135], ["O", 0.4753, 0.0094, 0.6169], ["O", 0.993, 0.2072, 0.9146], ["O", 0.9764, 0.5775, 0.727], ["O", 0.4978, 0.0092, 0.9656], ["O", 0.8159, 0.5061, 0.9151], ["O", 0.484, 0.4585, 0.863], ["O", 0.158, 0.2156, 0.8539], ["O", 0.7476, 0.1115, 0.7584], ["O", 0.0209, 0.4874, 0.9628], ["O", 0.7496, 0.7741, 0.8171], ["Ta", 0.5008, 0.8778, 0.9423], ["Ta", 0.5109, 0.709, 0.6416], ["Sn", 0.3265, 0.2956, 0.9376], ["O", 0.0058, 0.4956, 0.6167], ["Sn", 0.2843, 0.3935, 0.7021], ["O", 0.9372, 0.0043, 0.7797], ["Sn", 0.162, 0.516, 0.6464], ["O", 0.4076, 0.527, 0.7803], ["O", 0.6283, 0.8149, 0.6136], ["O", 0.6278, 0.3509, 0.7374], ["O", 0.6696, 0.0049, 0.9221], ["O", 0.3564, 0.0355, 0.665], ["Sn", 0.203, 0.4195, 0.7835], ["O", 0.1761, 0.2381, 0.6641], ["Sn", 0.837, 0.7707, 0.782], ["O", 0.0021, 0.2728, 0.8014], ["O", 0.4913, 0.4603, 0.9608], ["Sn", 0.8343, 0.3461, 0.6369], ["Sn", 0.3097, 0.8537, 0.6435], ["O", 0.2121, 0.8113, 0.8716], ["O", 0.0336, 0.9207, 0.8685], ["Sn", 0.5454, 0.975, 0.7411], ["O", 0.9387, 0.9403, 0.7142], ["O", 0.8338, 0.631, 0.9607], ["O", 0.4721, 0.8312, 0.6602], ["Sn", 0.0384, 0.0955, 0.8844], ["O", 0.9537, 0.9838, 0.9615], ["O", 0.9769, 0.7895, 0.7528], ["O", 0.233, 0.2849, 0.806], ["Sn", 0.3759, 0.7927, 0.8738], ["O", 0.7199, 0.819, 0.7544], ["O", 0.9107, 0.6467, 0.7973], ["Sn", 0.7681, 0.4597, 0.7089], ["O", 0.8741, 0.9423, 0.9062], ["O", 0.1819, 0.3275, 0.9609], ["O", 0.8434, 0.0349, 0.6635], ["O", 0.3289, 0.6573, 0.6176], ["Sn", 0.5306, 0.6407, 0.7504], ["O", 0.6782, 0.9706, 0.7138], ["Sn", 0.9958, 0.161, 0.6391], ["O", 0.1749, 0.3705, 0.7434], ["O", 0.6683, 0.5807, 0.7664], ["Sn", 0.3643, 0.7868, 0.7913], ["O", 0.6314, 0.6668, 0.6611], ["Ta", 0.6562, 0.4604, 0.9363], ["Ta", 0.2046, 0.9548, 0.9335], ["Sn", 0.6646, 0.5996, 0.8412], ["O", 0.3626, 0.1341, 0.8515], ["O", 0.1703, 0.3462, 0.6159], ["O", 0.0261, 0.7987, 0.9171], ["Sn", 0.5029, 0.1759, 0.6396], ["O", 0.73, 0.0857, 0.8147], ["O", 0.497, 0.5105, 0.6158], ["Sn", 0.201, 0.9438, 0.8467], ["O", 0.9838, 0.3326, 0.6587], ["O", 0.1499, 0.8851, 0.697], ["O", 0.1072, 0.5642, 0.9133], ["O", 0.8881, 0.0362, 0.8475], ["Sn", 0.0362, 0.117, 0.8173], ["O", 0.8615, 0.1795, 0.9632], ["Sn", 0.2855, 0.0096, 0.7821], ["O", 0.4686, 0.9997, 0.7756], ["Ta", 0.8116, 0.2277, 0.7903], ["O", 0.4732, 0.058, 0.7147], ["O", 0.3553, 0.196, 0.6152], ["O", 0.8185, 0.6436, 0.6157], ["O", 0.8518, 0.1934, 0.6147], ["O", 0.1292, 0.9952, 0.811], ["O", 0.1445, 0.8193, 0.963], ["Sn", 0.7795, 0.1304, 0.6873], ["O", 0.4124, 0.2137, 0.7897], ["Sn", 0.6778, 0.5361, 0.6425], ["O", 0.3342, 0.2427, 0.7041], ["O", 0.2981, 0.4315, 0.9134], ["Sn", 0.3722, 0.2991, 0.8354], ["O", 0.3437, 0.5122, 0.6589], ["O", 0.1751, 0.6819, 0.6631], ["O", 0.2127, 0.8013, 0.7663], ["Sn", 0.0141, 0.3914, 0.7252], ["O", 0.7923, 0.4708, 0.665], ["O", 0.3795, 0.7136, 0.9631], ["Ta", 0.8364, 0.0342, 0.9402], ["O", 0.507, 0.3515, 0.6569], ["O", 0.4447, 0.7494, 0.9094], ["O", 0.5533, 0.9493, 0.8618], ["Sn", 0.1104, 0.4079, 0.9313], ["Sn", 0.3336, 0.3416, 0.637], ["O", 0.0168, 0.0315, 0.6156], ["O", 0.1608, 0.4739, 0.6964], ["Sn", 0.5902, 0.378, 0.7771], ["Sn", 0.47, 0.5901, 0.8917], ["O", 0.7249, 0.3308, 0.7947], ["O", 0.2944, 0.1214, 0.9609], ["O", 0.6523, 0.6268, 0.9132], ["O", 0.5628, 0.4364, 0.8162], ["O", 0.6671, 0.8759, 0.9622], ["Ta", 0.31, 0.0641, 0.7072], ["O", 0.3491, 0.6102, 0.8632], ["O", 0.345, 0.9276, 0.9219], ["O", 0.1862, 0.5885, 0.7921], ["O", 0.4974, 0.3291, 0.9169], ["O", 0.447, 0.7712, 0.7517], ["Sn", 0.6732, 0.908, 0.838], ["Sn", 0.9906, 0.6183, 0.9376], ["O", 0.1771, 0.8416, 0.6159], ["O", 0.9578, 0.4065, 0.7645], ["O", 0.8013, 0.6507, 0.7023], ["O", 0.6673, 0.3327, 0.6153], ["O", 0.5146, 0.7878, 0.812], ["O", 0.4665, 0.5419, 0.7156], ["Ta", 0.9738, 0.7969, 0.7146], ["Sn", 0.0296, 0.6223, 0.7703], ["O", 0.666, 0.3436, 0.9627], ["O", 0.8246, 0.6257, 0.8629], ["O", 0.8222, 0.313, 0.7066]]}, "definitions": "The barrier for holes is the channel's valence edge less the insulator's, and that for electrons is the insulator's conduction edge less the channel's. By our own rule, the glass's valence edge passes over one filled level for every 20 anions, which in oxides usually puts it 0.2 to 0.7 eV under the highest, and with nitrogen can put it further. Its conduction edge passes over up to as many empty levels that are spread over fewer than ten atoms.", "run_times": ["r²SCAN and HSE06 on the channel's crystal (4 atoms): 11 s on 16 vCPUs (Intel Xeon).", "melt, quench and vibrations of the glass with PET-MAD, 6 runs (93 atoms): 1,549 to 2,548 s each on 4 vCPUs (AMD EPYC).", "r²SCAN relaxation of the glass in the DFT code, 6 runs (93 atoms): 180 to 453 s each on 16 vCPUs (AMD EPYC, Intel Xeon).", "levels of the glass in the DFT code, once with HSE06 and twice with dielectric-dependent PBE0, 6 runs (93 atoms): 226 to 415 s each on 16 vCPUs (AMD EPYC, Intel Xeon).", "melt and quench of the insulator on the channel with PET-MAD, 10 runs (301 atoms): 1,029 to 1,994 s each on 16 vCPUs (AMD EPYC, Intel Xeon).", "r²SCAN relaxation of the stack in the DFT code, 10 runs (391 atoms): 469 to 1,526 s each on 16 vCPUs (AMD EPYC, Intel Xeon)."]}